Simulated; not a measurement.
{"formula": "Ta2MoIr", "space_group": "P4/mmm", "property": "electric field gradients and quadrupole couplings", "method": {"name": "r²SCAN", "program": "dft", "known_error": "These runs use's own PAW data, which differ from the ground state's."}, "notes": ["The gradients are for atoms at rest. Vzz is the tensor's principal value of largest size. A coupling is the size of eQVzz/h, for the isotope's tabulated quadrupole moment Q (Stone, IAEA, INDC(NDS)-0833, 2021).", "Spin–orbit coupling is left out, which can move the gradients at and beside Ta and Ir. In our tests it moved some heavy elements' by next to nothing, and Bi's in Bi₂Se₃ by over half."], "caution": "Some of these results are doubtful; see the notes after them.", "structure": {"cell": {"a": 4.445, "c": 3.305}, "sites": [["Ta", "2e", 0, 0.5, 0.5], ["Mo", "1a", 0, 0, 0], ["Ir", "1c", 0.5, 0.5, 0]], "relaxed_in": "r²SCAN", "starting_structure": "a calculated one from the Alexandria database"}, "values": {"sites": {"Ta": {"Vzz_1e21_V_per_m2": -3.4, "asymmetry": 0.04, "isotope": "181Ta", "quadrupole_coupling_size_MHz": 261, "highest_NQR_line_MHz": 55.9}, "Mo": {"Vzz_1e21_V_per_m2": -6.03, "asymmetry": 0.0, "isotope": "95Mo", "quadrupole_coupling_size_MHz": 3.21, "highest_NQR_line_MHz": 0.963}, "Ir": {"Vzz_1e21_V_per_m2": 18.4, "asymmetry": 0.0, "Vzz_axis": "along c", "isotope": "191Ir", "quadrupole_coupling_size_MHz": 363, "highest_NQR_line_MHz": 182}}}, "ground_state": {"method": "r²SCAN", "program": "dft", "energy_above_hull_meV_per_atom": 23, "magnetic_order": "none"}, "notes_on_the_results": {"notes": ["By Löwdin's projections in the DFT code, Ir's d orbitals hold 7.86 electrons, and dxy + dx²−y² − (dxz + dyz)/2 − dz² is −0.07, with z along the axis of Vzz. These counts move charge from anions to cations, so they compare only between sites with like neighbours, and to about 0.03 electron. A positive imbalance makes Vzz more positive, but uneven p orbitals, which aren't counted, often outweigh it.", "The gradient at Ir is less sure than the known error says.", "At Ta and Mo, a coarser mesh of k-points may change the gradient by up to a quarter, or by 0.04 × 10²¹ V/m² where it is small."]}, "run_times": {"this_property": ["r²SCAN single point with electric field gradients (4 atoms, 14,904 k-points): 63 s on 4 vCPUs (Intel Xeon).", "r²SCAN single point with electric field gradients on a coarser k-mesh as a check (4 atoms, 5,746 k-points): 34 s on 4 vCPUs (Intel Xeon).", "r²SCAN single point (4 atoms, 3,146 k-points): 25 s on 4 vCPUs (Intel Xeon).", "Together these used 8.1 vCPU-minutes."]}}